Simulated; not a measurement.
{"formula": "Yb5CuSn3", "space_group": "P6_3/mcm", "property": "orbital make-up of the electronic states", "method": {"name": "r²SCAN, with Löwdin's projections of the states", "program": "our DFT code", "known_error": "In our tests on 61 crystals, our DFT code and VASP agreed within 0.05 eV on a centre and 1 point on a share nine times in ten, but another choice of orbitals often changes a share by 10 to 60% of itself, and typically moves a centre by 0.1 eV, or by 0.3 for an early metal's d and 0.7 for a metal's p."}, "notes": ["Our DFT code projects the states on free atoms' orbitals, made orthogonal by Löwdin's method, and our own script averages over energy, so counts and shares are approximate.", "A shell's centre is the mean energy of the middle 80% of its filled states, over all its element's atoms, and its marks are the means around their 10% and 90% points. Its count includes its share of the bonds, so a formally empty shell has one too.", "Energies are from the Fermi level, and states are counted down to −12 eV, or −17 for Yb 5d, Sn 5s and Sn 5p. A shell may have gaps between its marks, so its centre is a mean and needn't be a level. Weight in a distant band can pull a mark far out, and the centre too.", "Densities of states are of both spins, and are converged to about 5%, except beside narrow peaks and in dips. Those at the Fermi level are averaged over about 0.1 eV, so beside a steep edge they take in its tail.", "The rest of the states lies in shells that aren't named, such as most elements' outer s, or in no orbital, as between the atoms. Most metals' empty p shells aren't projected on, so their neighbours' counts and shares take in part of that weight.", "The d shell of Yb is wide enough to take in part of the neighbours' states, so its weight in the filled states and at the Fermi level can be too high.", "These states are calculated without spin–orbit coupling, which would split Sn 5p and Yb 4f.", "The remaining notes are on the crystal's structure and ground state.", "r²SCAN binds trivalent Yb too weakly, by about 0.6 eV for each Yb atom beyond its usual error, and divalent YbCl₂ by 0.4, in our tests against measurement. It also puts Yb's filled 4f levels too high, which narrows the gap of a compound of divalent Yb or closes it."], "caution": "The crystal's structure or ground state is in some doubt; see the notes after the results.", "structure": {"cell": {"a": 9.136, "c": 6.646}, "sites": [["Yb", "4d", "1/3", "2/3", 0], ["Yb", "6g", 0.2568, 0, 0.25], ["Cu", "2b", 0, 0, 0], ["Sn", "6g", 0.606, 0, 0.25]], "relaxed_in": "r²SCAN", "starting_structure": "a calculated one from the Materials Project"}, "values": {"filled_shells": {"Yb 5d": {"electrons_per_atom": 1.8, "centre_eV": -2.48, "lower_mark_eV": -7.0, "upper_mark_eV": -0.3}, "Yb 4f": {"electrons_per_atom": 13.7, "centre_eV": -0.5, "lower_mark_eV": -0.8, "upper_mark_eV": -0.2}, "Cu 3d": {"electrons_per_atom": 9.7, "centre_eV": -2.92, "lower_mark_eV": -3.1, "upper_mark_eV": -2.5}, "Sn 5s": {"electrons_per_atom": 1.2, "centre_eV": -7.06, "lower_mark_eV": -7.9, "upper_mark_eV": -4.7}, "Sn 5p": {"electrons_per_atom": 2.9, "centre_eV": -1.61, "lower_mark_eV": -3.4, "upper_mark_eV": -0.4}}, "states_at_the_fermi_level_per_eV_per_atom": 2.16, "mean_states_per_eV_per_atom_in_ranges_from_the_fermi_level": {"−1.5 to 0 eV": 5.73, "−0.3 to 0 eV": 5.19, "0 to 0.3 eV": 0.98, "0 to 1.5 eV": 0.53}, "shares_at_the_fermi_level_percent": {"Yb 4f": 76, "Yb 5d": 12, "Sn 5p": 9, "Cu 3d": 1, "the rest": 1}, "states_at_the_fermi_level_per_eV_per_atom_of_its_element": {"Yb 5d": 0.47, "Yb 4f": 2.97, "Cu 3d": 0.12, "Sn 5s": 0.013, "Sn 5p": 0.61}}, "ground_state": {"method": "r²SCAN", "program": "our DFT code", "energy_above_hull_meV_per_atom": 43, "magnetic_order": "antiferromagnetic", "kind_of_order_is_decided_in_this_method": false}, "notes_on_the_results": {"notes": ["Within 1.5 eV of the Fermi level the density of states, per eV and atom and averaged over about 0.1 eV, is highest (15.24) at −0.65 eV. It stays above half of that from −0.72 to −0.23 eV. Within 1.5 eV of the Fermi level it is lowest (0.10) at +0.55 eV.", "The remaining notes are on the crystal's structure and ground state.", "The magnetic order is undecided, since the lowest states are too close to rank with confidence. DFT often gives a metal weak moments that the real one lacks, so this one's may not be real.", "Spin–orbit coupling takes the ground state's density of states at the Fermi level from 2.16 to 4.37 per eV per atom. So large a change may come from a sharp peak, and is then unreliable.", "Spin–orbit coupling takes the ground state's largest spin moment from 0.26 to 0.18 μB."]}, "run_times": {"this_property": ["Our DFT code, r²SCAN single point with density of states, with its SCF unconverged (36 atoms, 5×5×5 k-mesh, 9×9×9 k-mesh for the density of states, spin-polarised): 27 min on 32 vCPUs (Intel Xeon).", "Our DFT code, r²SCAN single point with density of states, out of memory (36 atoms, 5×5×5 k-mesh, 9×9×9 k-mesh for the density of states, spin-polarised): 8 s on 32 vCPUs (Intel Xeon).", "Our DFT code, r²SCAN single point with density of states (36 atoms, 5×5×5 k-mesh, 9×9×9 k-mesh for the density of states, spin-polarised): 55 min on 32 vCPUs (Intel Xeon).", "Together these used 44 vCPU-hours."]}}